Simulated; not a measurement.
{"formula": "Hf3CoGa3", "space_group": "C2/m", "property": "magnetic ground state among collinear orders", "method": {"name": "r²SCAN", "program": "dft", "known_error": "On metals of V to Ni other than oxides and halides in our tests, it told rightly whether a magnet has a net moment or is an antiferromagnet in 82 of 96, made strong magnets' net moments 14% too large on average, and gave moments to 13 of 22 that have no magnetic order. Its competing phases and elements may have used any of our builds. Put on one zero, their energies agreed within 0.13 meV per atom in nine of ten, but about one magnetic run in fifty ended in another state."}, "notes": ["The moments are spins alone, and a site's is that within a sphere whose radius is about 0.4 of its atom's shortest bond.", "The values with spin–orbit coupling rest on a further run, with no atom moved and the spins started along c. All the others leave it out.", "r²SCAN puts the magnetic metals Cr, Fe and Co too low in energy beside many of their compounds, so one that has been made can seem unstable, most of all where that element is among its competing phases.", "Plain r²SCAN's moments in the antiferromagnetic metals that we tested were about right where the measured ones are large, but 1 to 2 μB too high where those are about 2 μB or less. Plain r²SCAN also gives moments, small or large, to many metals that have no magnetic order."], "caution": "Some of these results are doubtful; see the notes after them.", "structure": {"cell": {"a": 9.91, "b": 3.905, "c": 13.155, "beta": 108.98}, "sites": [["Hf", "4i", 0.0214, 0, 0.377], ["Hf", "4i", 0.108, 0, 0.9248], ["Hf", "4i", 0.2374, 0, 0.2351], ["Co", "4i", 0.2614, 0, 0.6165], ["Ga", "4i", 0.3591, 0, 0.462], ["Ga", "4i", 0.384, 0, 0.9238], ["Ga", "4i", 0.481, 0, 0.7705]], "relaxed_in": "r²SCAN", "starting_structure": "a calculated one from the Alexandria database"}, "values": {"magnetic_order": "antiferromagnetic", "kind_of_order_is_decided_in_this_method": true, "net_moment_μB_per_formula_unit": 0.0, "site_moments_μB": {"Co": [0.94, -0.94]}, "with_spin_orbit": {"sizes_of_spin_moments_μB": {"Co": 0.91}}, "without_it_on_the_same_k_points": {"sizes_of_spin_moments_μB": {"Co": 0.93}}, "list_of_orders": [{"order": "the ground state's order (spins opposed in half of the Co–Co pairs at 3.58 Å, none at 5.02 Å and all at 9.62 Å)", "energy_meV_per_magnetic_atom": -12.6}, {"order": "spins opposed in half of the Co–Co pairs at 3.58 Å, none at 5.02 Å and none at 9.62 Å", "energy_meV_per_magnetic_atom": -10.6}, {"order": "spins opposed in half of the Co–Co pairs at 3.58 Å, all at 5.02 Å and all at 9.62 Å", "energy_meV_per_magnetic_atom": -9.7}, {"order": "spins opposed in half of the Co–Co pairs at 3.58 Å, all at 5.02 Å and none at 9.62 Å (0.7 μB on Co)", "energy_meV_per_magnetic_atom": -6.0}, {"order": "no moments", "energy_meV_per_magnetic_atom": 0}]}, "ground_state": {"method": "r²SCAN", "program": "dft", "energy_above_hull_meV_per_atom": 46}, "notes_on_the_results": {"notes": ["By their coarse meshes of k-points, the list's energies can be several meV off.", "Spins are opposed in half of the Co–Co pairs at 3.58 Å and in all at 3.91 Å. The spins form (110) layers 1.7 to 1.9 Å apart, two up and two down.", "This is the lowest state found from 14 collinear starts. The list's distances and energies, per Co, are from rougher runs with fewer k-points, on the structure relaxed from parallel spins. With the two compared states relaxed and with the full k-points, this state lies 17.6 meV per Co below the state without moments."]}}